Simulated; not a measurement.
{"formula": "TiSi2", "space_group": "Fddd", "property": "dilute substitutional solute", "of": {"solute": "W"}, "method": {"name": "r²SCAN supercell, relaxed in a fixed cell and corrected for its strain", "program": "dft", "known_error": "In pure non-magnetic metals, plain r²SCAN missed 22 measured heats of solution by 0.13 eV on average and up to 0.5, 32 changes of volume by 0.6 Å³ and up to 3.8, with transition metals' the worst, and 18 bindings with a vacancy by 0.07 eV and up to 0.2, and all three heats at saturation were 0.3 to 0.7 eV too high; no compound was checked."}, "notes": ["One atom of W took the place of one of Ti or Si in a supercell of 48 atoms that repeats every 9.5 Å, and the atoms were relaxed in the fixed cell. Each of two unlike sites was calculated.", "No site between the atoms was calculated. Each relaxation kept its starting symmetry, so a lower form with less would have been missed. Zero-point motion and the entropy of vibrations are left out.", "The remaining notes are on the crystal's structure and ground state.", "A real form can lie above another if it is made at high pressure or temperature. DFT can also misrank two forms, as r²SCAN puts rutile above anatase, and hcp Co above bcc."], "values": {"replaces": "Ti", "heat_of_solution_from_its_element_eV": -1.04, "chemical_potential_of_the_replaced_atom_for_that_heat_from_its_element_eV": -1.59, "heat_of_solution_at_saturation_eV": -0.04, "change_of_volume_Å3_per_solute_atom": -3.1}, "structure": {"origin_choice": 2, "cell": {"a": 4.777, "b": 8.229, "c": 8.523}, "sites": [["Ti", "8a", 0.125, 0.125, 0.125], ["Si", "16f", 0.125, 0.4624, 0.125]], "relaxed_in": "r²SCAN", "starting_structure": "a measured one from the Crystallography Open Database"}, "ground_state": {"method": "r²SCAN", "program": "dft", "energy_above_hull_meV_per_atom": 23, "magnetic_order": "none"}, "notes_on_the_results": {"notes": ["Its heat of solution on Ti is −1.04 eV, counted from bcc W (space group Im-3m), so dissolving it gives off heat. That is for the growth of the host that favours the solute most, with a chemical potential, counted from the element at 0 K, of −1.59 eV for Ti, in equilibrium with elemental Si. It would be 1.98 eV on Si, in the growth that favours each. At saturation the heat on Ti is −0.04 eV, with chemical potentials, counted from the elements at 0 K, of −1.00 eV for W and −1.59 eV for Ti, in equilibrium with solid Ti₂WSi₆ from the Materials Project. With little or no cost even then, it may dissolve far beyond the dilute limit, or form a compound that isn't listed.", "Relaxing moves the nearest atoms: 10 Si by 0.01 Å outwards on average. By the cell's stress and the host's bulk modulus, each atom of W would shrink the crystal by 3.1 Å³, or 22% of a mean atom's volume. The W has next to no moment.", "The remaining notes are on the crystal's structure and ground state.", "The crystal lies 23 meV per atom above another structure of this formula, one from the Materials Project in space group Cmcm."]}, "run_times": {"this_property": ["Choice of a supercell: 3 s on 16 vCPUs (Intel Xeon).", "r²SCAN single point, 3 runs (6 atoms, 12×12×12 k-mesh): 8 to 13 s each on 4 vCPUs, summing to 33 s.", "r²SCAN single point, 4 runs (48 atoms): from 22 s (3×3×3 k-mesh, spin-polarised) to 92 s (6×6×6 k-mesh) on 16 vCPUs, summing to 4.0 min.", "r²SCAN relaxation in a fixed cell, 4 runs (48 atoms, 3×3×3 k-mesh): from 21 s (4 steps) to 32 s (5 steps) on 16 vCPUs, summing to 1.8 min.", "Together these used 95 vCPU-minutes.", "Its runs, timed or not, include those on the perfect crystal, but not any shared ones behind its elements' energies and its competing phases."]}}